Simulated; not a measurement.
{"formula": "Li7Sn3", "space_group": "P2_1/m", "property": "relaxed structure and formation energy", "method": {"name": "r²SCAN", "program": "dft", "known_error": "On alloys and other crystals with few anions or none in our tests, it missed measured formation enthalpies by 0.05 eV per atom and volumes by 1.5% on average. Its competing phases and elements may have used one too. Put on one zero, their energies agreed within 0.13 meV per atom in nine of ten, but about one magnetic run in fifty ended in another state."}, "notes": ["A learned potential took the relaxation's first steps, and DFT finished it. No distortion of lower symmetry was looked for, except any that an order of spins or orbitals brings, so the crystal may be unstable against one.", "The values with spin–orbit coupling rest on a further run, with no atom moved. All the others leave it out.", "The hull is built from a list of measured and predicted phases of these elements, in the same method. Most of those were relaxed by a learned potential and then loosely by DFT, which in a few left the potential's cell as it was.", "The states at the Fermi level are averaged over about 0.1 eV.", "A label such as Li1 counts that element's sites, in the structure's order.", "The formation energy is relative to bcc Li and grey Sn.", "Our list of phases has no other structure of this formula, so none was compared.", "r²SCAN puts grey tin, the reference for Sn, about 0.1 eV per atom too far below white tin, the metal (against the real difference in Mehl et al., arXiv:2010.07168). So a metal's formation energy can be about 0.1 eV too high for each Sn atom, as our fit to measured intermetallics also finds, with a wide scatter. That changes its energy above the hull only where elemental Sn is a competing phase."], "values": {"formation_energy_eV_per_atom": -0.431, "energy_above_hull_meV_per_atom": 0, "cohesive_energy_eV_per_atom": 2.51, "band_gap_eV": 0.0, "states_at_fermi_level_per_eV_per_atom": 0.16, "unenhanced_sommerfeld_coefficient_mJ_per_K2_per_mol_of_atoms": 0.37, "density_g_per_cm3": 3.69, "volume_Å3_per_atom": 18.2, "magnetic_order": "none", "formation_energy_with_spin_orbit_eV_per_atom": -0.432, "band_gap_with_spin_orbit_eV": 0.0, "states_at_fermi_level_with_spin_orbit_per_eV_per_atom": 0.16, "dimensions_of_bonding": 3, "is_polar": false, "nearest_neighbours_Å": {"Li–Li": 2.78, "Li–Sn": 2.8}, "neighbours": {"Li1": "4 Sn (1 at 2.80, 1 at 2.83 and 2 at 2.84 Å) and 10 Li at 2.85 to 3.33 Å", "Li2": "6 Li at 2.78 to 2.90 Å and 7 Sn at 2.96 to 3.43 Å [1 more Li at 3.43 Å]", "Li3": "8 Li at 2.84 to 2.97 Å and 6 Sn at 3.23 to 3.31 Å", "Li4": "8 Li (5 at 2.80 to 2.90 and 3 at 3.33 to 3.40 Å) and 6 Sn at 2.90 to 3.30 Å", "Li5": "6 Li at 2.81 to 3.24 Å and 6 Sn at 2.89 to 3.30 Å", "Li6": "5 Li (4 at 2.80 to 2.84 and 1 at 3.27 Å) and 4 Sn (1 at 2.80, 1 at 2.81 and 2 at 2.88 Å)", "Li7": "9 Li (4 at 2.78 to 2.85 and 5 at 3.33 to 3.37 Å) and 5 Sn at 2.86 to 3.24 Å", "Sn1": "12 Li at 2.88 to 3.27 Å and 2 Sn at 2.95 Å", "Sn2": "11 Li (7 at 2.80 to 2.89 and 4 at 3.28 to 3.31 Å) and 1 Sn at 2.95 Å [2 more Li at 3.43 Å]", "Sn3": "13 Li at 2.81 to 3.34 Å and 1 Sn at 2.95 Å"}, "lowest_mixture_of_other_formulas": [{"formula": "Li5Sn2", "space_group": "R-3m", "share_of_atoms": 0.933, "formation_energy_eV_per_atom": -0.436, "structure_is_from": "the Materials Project"}, {"formula": "LiSn", "space_group": "I4_1/amd", "share_of_atoms": 0.067, "formation_energy_eV_per_atom": -0.329, "structure_is_from": "the Materials Project"}], "energy_above_that_mixture_meV_per_atom": -2}, "measured": ["Measured at an unlisted temperature: a = 8.560 Å, b = 4.720 Å, c = 9.450 Å and β = 105.95° (Zeitschrift für Naturforschung B 29, 304, 1974; COD 7221164). The relaxed volume is 0.8% smaller. In the measured cell, the relaxed fractional coordinates put every atom within 0.13 Å of its measured place.", "The measured standard entropy is 29.84 J/(K·mol of atoms), at 298 K, from low-temperature heat capacities (Taubert, thesis, 2017).", "Measured: density 3.67 g/cm³ (monoclinic, from lattice constants).", "Measured: density 3.72 g/cm³ (monoclinic, directly measured density).", "Measured: volume 18.36 Å³/atom (diffraction)."], "structure": {"cell": {"a": 8.52, "b": 4.726, "c": 9.409, "beta": 106.06}, "sites": [["Li", "2e", 0.0041, 0.25, 0.3779], ["Li", "2e", 0.1858, 0.25, 0.1648], ["Li", "2e", 0.2026, 0.25, 0.6801], ["Li", "2e", 0.4005, 0.25, 0.9852], ["Li", "2e", 0.3994, 0.25, 0.4644], ["Li", "2e", 0.6042, 0.25, 0.2756], ["Li", "2e", 0.9936, 0.25, 0.8705], ["Sn", "2e", 0.5975, 0.25, 0.7745], ["Sn", "2e", 0.8026, 0.25, 0.5681], ["Sn", "2e", 0.8036, 0.25, 0.0827]], "relaxed_in": "r²SCAN", "before_relaxation": {"source": "a measured one from the Crystallography Open Database", "space_group": "P2_1/m", "cell": {"a": 8.56, "b": 4.72, "c": 9.45, "beta": 105.95}, "sites": [["Li", "2e", 0.002, 0.25, 0.378], ["Li", "2e", 0.19, 0.25, 0.179], ["Li", "2e", 0.197, 0.25, 0.688], ["Li", "2e", 0.394, 0.25, 0.979], ["Li", "2e", 0.399, 0.25, 0.467], ["Li", "2e", 0.608, 0.25, 0.268], ["Li", "2e", 0.993, 0.25, 0.866], ["Sn", "2e", 0.6005, 0.25, 0.7749], ["Sn", "2e", 0.8021, 0.25, 0.5682], ["Sn", "2e", 0.8026, 0.25, 0.0821]]}}, "notes_on_the_results": {"notes": ["The relaxed crystal is itself among the listed phases, one from the Materials Project, and the Materials Project or the COD lists a sample in its space group.", "No moments survive from a start with parallel spins."]}, "run_times": {"relaxation_and_ground_state": ["r²SCAN single point (20 atoms, 32 k-points, spin-polarised): 24 s on 4 vCPUs (AMD EPYC).", "r²SCAN single point, 3 runs (20 atoms): from 7 s (100 k-points, light settings) to 14 s (252 k-points) on 16 vCPUs, summing to 33 s.", "r²SCAN relaxation (20 atoms, 100 k-points, 4 steps): 12 s on 16 vCPUs (AMD EPYC).", "r²SCAN single point with band energies (20 atoms, 140 k-points, bands at 184 k-points): 16 s on 16 vCPUs (AMD EPYC).", "r²SCAN single point with density of states (20 atoms, 48 k-points, 384-point k-mesh for the density of states): 11 s on 16 vCPUs (AMD EPYC).", "r²SCAN+SOC single point with density of states (20 atoms, 48 k-points, 384-point k-mesh for the density of states): 55 s on 16 vCPUs (AMD EPYC).", "Together these used 35 vCPU-minutes."]}}